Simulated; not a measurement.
{"material": "amorphous SiO₂/largely crystalline HfO₂ with an oxide layer of 75% Gd and 25% B", "family": "dipole layers between amorphous silica and largely crystalline hafnia", "design": {"dopant": "B", "codopant": "Gd", "share": 75}, "added_cations_1e14_per_cm2": {"B": 1.81, "Gd": 5.44}, "method": "Learned potentials made this structure. NEP89 quenched the two films, and PET-MAD relaxed them, and then, with every mass set to 25 u, melted the middle of the stack at 5000 K, held it at 3200 K for 4.5 ps, cooled it to 1400 K in 9 ps and then to 100 K, and relaxed it. r²SCAN in VASP at 420 eV (PAW, Γ point, dipole correction) then relaxed it for up to 12 steps, towards 0.12 eV/Å. Atoms tagged 0 stayed where the potentials put them, and those tagged 2 moved as one body. A threshold shift is the vacuum step of a blank, which is the same stack with a layer of HfO₂, less this stack's. The learned potential is poor for open 4f shells, so it melted Y in place of Gd, and only the DFT relaxation tells the two apart. There Gd is trivalent, with its 4f electrons held in the core, so their levels are left out of the gap. Our DFT code has no PAW file of Eu, Gd or Yb with 4f in the core, so VASP calculated these cells. The undoped ones are our DFT code's.", "check_against_measurements": "This method missed its check: for six elements, differences between mean shifts were 0.32 V off, where 0.25 was allowed and predicting no change gives 0.44. That supports a large change's direction, and not its size. The other quantities are unchecked. No measured shift was compared for B. Measured with Gd alone, in other stacks: about −0.35 V from a cap of unknown dose, though +0.11 V without the gate's silicon overlayer (Caraveo-Frescas et al., Applied Physics Letters, 2012).", "limits": "There is no silicon channel, gate metal or fixed charge, and the layer was put at the interface by hand. The potentials have no explicit long-range electrostatics. PET-MAD's energies favour large dipoles more than r²SCAN's do, so it probably exaggerates differences between layers. The slab's free faces can set its gap. The melt's height is fixed by an assumed volume for each oxide, which the added thickness mostly repeats.", "note": "This is one small glass. Its step scatters from glass to glass by 0.6 to 1.2 V, depending on the layer, so only the mean of many is a prediction. A state's shares are of its weight inside VASP's PAW spheres, and another division would give other shares.", "zero_of_the_shifts": "The blank only adds HfO₂ to HfO₂, which should shift nothing, yet its vacuum step lies 0.26 ± 0.05 V from that of the stack with no layer, for an unknown cause. So the zero of these shifts is unsure by about that much, and those from the blank were mostly more negative than the measured ones.", "threshold_shift_of_all_cells_V": {"mean": -0.361, "standard_error": 0.087, "cells": 128, "mean_from_the_stack_with_no_layer": -0.096}, "r2SCAN": {"vacuum_step_hafnia_less_silica_eV": -0.113, "slab_gap_eV": 4.717, "highest_filled_state_shares": {"Si": 0.0, "O": 0.92, "Hf": 0.07, "Gd": 0.01, "B": 0.0}, "lowest_empty_state_shares": {"Si": 0.0, "O": 0.17, "Hf": 0.71, "Gd": 0.11, "B": 0.0}, "threshold_shift_V": -0.284, "largest_force_left_eV_per_angstrom": 0.099, "dopants": {"B": {"effective_coordination_number": 3.46, "oxygen_bond_angstrom": 1.424, "share_of_its_oxygens_on_Si": 0.14, "share_of_its_oxygens_on_Hf": 0.57}, "Gd": {"effective_coordination_number": 5.9, "oxygen_bond_angstrom": 2.327, "share_of_its_oxygens_on_Si": 0.4, "share_of_its_oxygens_on_Hf": 0.67}}, "Si_O_Si_bridges": 42, "oxygens_on_one_Si": 12, "O_O_bonds": 0}, "structure_from_the_learned_potentials": {"cell_angstrom": [10.5, 10.5, 30.0], "elements": "Si O O Si Si Si Si O O Si Si O Si O O O O O O Si O O Si O O O O Si O Si O Si O O O O O O Si O O O Si O Si O Si Si O Si O Si Si O O Si O O O O O O O Si O Si O O O O O O O O O O Hf O O O O O O Hf Hf O Hf Hf Hf Hf O Hf O O Hf Hf Hf O O O O O O Hf Hf O O O O O O O Hf O O Hf O O O O O Hf O Hf O O O O O O O Hf O Hf O Hf Hf O O O Hf O Hf Hf O Gd O O O Gd O O Gd Gd O O O O B O Gd Gd O B", "tags": "11100111110010101000110110011010100010101011100001110010100110110111010111121121121111111211121121112122112111212211122121112212122112112111221111111111111111111111", "positions_angstrom": [[1.535, 2.15, 14.2], [4.501, 4.795, 10.663], [0.797, 8.669, 11.328], [3.596, 3.694, 6.594], [5.059, 10.08, 8.413], [7.564, 5.989, 13.084], [9.976, 10.263, 13.791], [9.561, 10.409, 12.259], [0.255, 10.385, 16.908], [4.654, 9.58, 11.286], [6.963, 6.134, 8.181], [6.933, 4.547, 8.471], [9.998, 9.484, 10.943], [4.485, 0.013, 5.203], [6.31, 4.933, 12.644], [4.47, 0.942, 7.717], [3.903, 8.423, 12.031], [0.477, 1.61, 7.86], [4.698, 9.013, 7.266], [1.615, 8.083, 7.052], [3.761, 5.661, 13.268], [10.21, 5.758, 9.336], [4.222, 6.594, 6.546], [0.009, 3.76, 11.207], [7.914, 3.539, 10.776], [10.227, 4.294, 7.203], [6.672, 10.283, 8.58], [7.13, 0.286, 15.152], [4.639, 3.099, 12.596], [5.058, 1.201, 6.2], [8.614, 2.981, 13.136], [3.952, 9.093, 5.802], [10.09, 0.031, 9.706], [4.401, 7.62, 5.266], [2.312, 8.982, 5.843], [0.42, 6.954, 6.98], [0.697, 0.714, 14.278], [8.428, 6.353, 7.478], [4.348, 3.468, 9.674], [5.656, 6.439, 7.289], [0.729, 3.479, 14.526], [4.059, 3.789, 8.141], [3.569, 1.945, 11.909], [3.322, 2.45, 10.406], [7.205, 3.24, 9.358], [4.502, 2.638, 5.749], [7.608, 0.792, 7.681], [0.862, 3.185, 7.678], [8.03, 2.126, 8.552], [7.241, 8.032, 10.838], [2.212, 2.125, 12.722], [0.768, 4.808, 10.176], [9.959, 5.845, 7.719], [2.048, 3.235, 6.577], [8.737, 8.522, 10.578], [10.395, 0.1, 8.114], [6.847, 7.026, 9.587], [1.39, 3.783, 9.104], [3.802, 5.15, 5.945], [4.212, 9.772, 9.726], [4.338, 0.547, 11.995], [8.996, 0.065, 7.252], [8.93, 5.414, 12.384], [4.656, 4.815, 12.289], [0.916, 9.347, 7.853], [9.078, 3.875, 11.858], [5.76, 2.656, 9.785], [6.254, 9.29, 11.12], [6.688, 1.162, 6.365], [1.825, 5.657, 10.957], [2.917, 7.122, 7.461], [7.174, 7.326, 12.322], [3.997, 2.107, 20.688], [3.994, 4.908, 19.998], [1.132, 7.761, 20.201], [6.823, 0.018, 24.797], [7.58, 2.248, 18.179], [9.044, 9.913, 20.407], [8.753, 5.794, 23.157], [4.213, 10.178, 16.36], [5.46, 10.44, 18.629], [10.017, 3.754, 22.416], [6.773, 5.787, 18.998], [6.652, 2.846, 13.353], [3.808, 0.816, 19.161], [6.046, 3.368, 17.638], [2.9, 8.373, 19.602], [8.216, 7.143, 19.181], [0.307, 2.127, 21.45], [5.35, 5.595, 23.666], [9.195, 7.285, 21.049], [5.673, 2.094, 21.883], [4.706, 7.822, 18.864], [3.663, 9.186, 23.625], [7.107, 10.106, 19.895], [10.442, 5.705, 21.772], [7.689, 7.373, 22.451], [9.705, 2.124, 19.494], [3.639, 9.985, 20.732], [10.078, 5.556, 19.552], [6.735, 4.596, 24.64], [1.31, 3.522, 20.22], [0.455, 7.295, 22.921], [5.583, 9.637, 23.606], [5.249, 6.366, 20.201], [6.823, 8.114, 20.665], [7.497, 2.461, 22.707], [6.282, 5.872, 21.894], [6.779, 1.734, 20.047], [2.445, 7.259, 17.822], [2.075, 2.258, 22.542], [3.525, 2.238, 17.816], [2.827, 0.329, 22.369], [6.148, 7.665, 23.777], [6.182, 3.675, 14.982], [0.546, 6.908, 18.164], [3.718, 7.39, 21.294], [6.468, 0.05, 21.989], [4.709, 3.881, 22.643], [5.136, 6.873, 16.312], [3.596, 6.326, 24.169], [2.998, 3.914, 21.377], [6.928, 1.316, 16.38], [2.176, 10.361, 16.194], [8.632, 9.052, 23.068], [9.976, 0.586, 22.512], [2.728, 1.643, 15.235], [8.988, 2.182, 24.746], [2.418, 10.044, 18.334], [1.924, 5.42, 22.134], [4.543, 1.072, 23.193], [0.036, 3.777, 18.518], [8.705, 0.162, 14.756], [8.265, 0.71, 23.627], [1.33, 2.727, 17.438], [10.279, 9.06, 21.837], [8.389, 3.837, 23.842], [8.788, 3.682, 17.417], [1.109, 0.452, 20.491], [9.848, 8.514, 18.5], [2.546, 7.453, 22.924], [1.542, 9.384, 22.673], [10.302, 0.112, 18.881], [5.421, 8.741, 17.128], [1.217, 6.651, 14.285], [10.15, 5.258, 15.219], [2.098, 8.655, 15.178], [6.259, 1.001, 13.988], [8.649, 6.552, 17.266], [3.097, 6.198, 15.827], [6.805, 9.271, 15.617], [7.903, 5.93, 14.656], [6.836, 5.247, 16.727], [4.9, 2.246, 16.085], [0.197, 7.508, 16.172], [0.712, 5.176, 17.122], [7.211, 8.609, 18.188], [3.201, 4.093, 16.454], [0.862, 7.927, 14.96], [10.301, 8.74, 14.262], [2.14, 7.269, 12.239], [8.948, 8.851, 16.507], [8.353, 0.338, 18.209], [2.612, 3.115, 17.214]]}, "structure_after_r2SCAN": {"cell_angstrom": [10.5, 10.5, 30.0], "elements": "Si O O Si Si Si Si O O Si Si O Si O O O O O O Si O O Si O O O O Si O Si O Si O O O O O O Si O O O Si O Si O Si Si O Si O Si Si O O Si O O O O O O O Si O Si O O O O O O O O O O Hf O O O O O O Hf Hf O Hf Hf Hf Hf O Hf O O Hf Hf Hf O O O O O O Hf Hf O O O O O O O Hf O O Hf O O O O O Hf O Hf O O O O O O O Hf O Hf O Hf Hf O O O Hf O Hf Hf O Gd O O O Gd O O Gd Gd O O O O B O Gd Gd O B", "tags": "11100111110010101000110110011010100010101011100001110010100110110111010111121121121111111211121121112122112111212211122121112212122112112111221111111111111111111111", "positions_angstrom": [[1.476, 1.834, 14.156], [4.453, 4.702, 10.701], [0.84, 8.649, 11.282], [3.596, 3.694, 6.594], [5.059, 10.08, 8.413], [7.504, 5.849, 13.109], [9.908, 9.969, 13.767], [9.485, 10.225, 12.249], [0.208, 10.003, 16.885], [4.711, 9.484, 11.286], [6.963, 6.134, 8.181], [6.933, 4.547, 8.471], [9.998, 9.398, 10.907], [4.485, 0.013, 5.203], [6.274, 4.772, 12.665], [4.47, 0.942, 7.717], [3.967, 8.309, 12.011], [0.477, 1.61, 7.86], [4.698, 9.013, 7.266], [1.615, 8.083, 7.052], [3.733, 5.489, 13.336], [10.201, 5.739, 9.338], [4.222, 6.594, 6.546], [-0.02, 3.703, 11.186], [7.891, 3.529, 10.76], [10.227, 4.294, 7.203], [6.672, 10.283, 8.58], [7.065, -0.023, 15.086], [4.581, 2.958, 12.597], [5.058, 1.201, 6.2], [8.565, 2.787, 13.075], [3.952, 9.093, 5.802], [10.062, -0.012, 9.7], [4.401, 7.62, 5.266], [2.312, 8.982, 5.843], [0.42, 6.954, 6.98], [0.65, 0.395, 14.235], [8.428, 6.353, 7.478], [4.318, 3.41, 9.671], [5.656, 6.439, 7.289], [0.666, 3.16, 14.474], [4.059, 3.789, 8.141], [3.536, 1.807, 11.872], [3.309, 2.35, 10.375], [7.186, 3.235, 9.348], [4.502, 2.638, 5.749], [7.608, 0.792, 7.681], [0.862, 3.185, 7.678], [8.03, 2.126, 8.552], [7.268, 7.945, 10.844], [2.165, 1.861, 12.675], [0.742, 4.782, 10.191], [9.959, 5.845, 7.719], [2.048, 3.235, 6.577], [8.775, 8.384, 10.545], [10.395, 0.1, 8.114], [6.824, 6.991, 9.583], [1.39, 3.783, 9.104], [3.802, 5.15, 5.945], [4.261, 9.708, 9.733], [4.378, 0.453, 11.97], [8.996, 0.065, 7.252], [8.906, 5.256, 12.491], [4.624, 4.674, 12.325], [0.916, 9.347, 7.853], [9.055, 3.758, 11.862], [5.749, 2.623, 9.766], [6.32, 9.228, 11.149], [6.688, 1.162, 6.365], [1.796, 5.613, 10.996], [2.917, 7.122, 7.461], [7.174, 7.174, 12.291], [3.925, 1.712, 20.617], [3.916, 4.531, 19.965], [1.038, 7.406, 20.132], [6.73, -0.406, 24.715], [7.506, 1.856, 18.138], [8.937, 9.471, 20.342], [8.66, 5.371, 23.075], [4.136, 9.814, 16.269], [5.421, 10.049, 18.537], [9.924, 3.33, 22.333], [6.694, 5.426, 18.963], [6.609, 2.606, 13.279], [3.784, 0.434, 19.088], [5.968, 2.972, 17.612], [2.811, 8.008, 19.526], [8.135, 6.774, 19.127], [0.221, 1.713, 21.386], [5.258, 5.171, 23.584], [9.1, 6.859, 20.989], [5.57, 1.693, 21.831], [4.619, 7.471, 18.804], [3.57, 8.762, 23.543], [7.016, 9.709, 19.846], [10.348, 5.282, 21.717], [7.597, 6.949, 22.368], [9.615, 1.73, 19.442], [3.55, 9.61, 20.643], [10.054, 5.148, 19.521], [6.642, 4.172, 24.558], [1.243, 3.081, 20.145], [0.362, 6.872, 22.838], [5.49, 9.213, 23.524], [5.153, 6.006, 20.139], [6.735, 7.71, 20.591], [7.404, 2.037, 22.625], [6.166, 5.474, 21.813], [6.681, 1.322, 19.993], [2.346, 6.9, 17.777], [1.982, 1.834, 22.459], [3.42, 1.809, 17.735], [2.734, -0.094, 22.287], [6.056, 7.241, 23.695], [6.199, 3.378, 14.932], [0.457, 6.532, 18.131], [3.612, 7.005, 21.208], [6.376, -0.374, 21.907], [4.616, 3.458, 22.561], [5.051, 6.53, 16.28], [3.504, 5.902, 24.086], [2.908, 3.496, 21.298], [6.884, 0.974, 16.338], [2.118, 10.022, 16.153], [8.539, 8.628, 22.986], [9.883, 0.162, 22.43], [2.655, 1.308, 15.186], [8.895, 1.758, 24.664], [2.409, 9.663, 18.262], [1.831, 4.997, 22.052], [4.45, 0.648, 23.111], [-0.033, 3.389, 18.463], [8.647, -0.143, 14.732], [8.172, 0.287, 23.545], [1.24, 2.356, 17.362], [10.19, 8.635, 21.772], [8.296, 3.414, 23.76], [8.71, 3.292, 17.404], [0.997, 0.031, 20.415], [9.759, 8.133, 18.448], [2.454, 7.03, 22.842], [1.449, 8.961, 22.591], [10.186, -0.279, 18.839], [5.344, 8.384, 17.056], [1.108, 6.328, 14.224], [10.035, 4.948, 15.184], [2.012, 8.337, 15.093], [6.242, 0.764, 13.926], [8.645, 6.136, 17.264], [2.999, 5.821, 15.775], [6.692, 8.968, 15.529], [7.794, 5.816, 14.688], [6.75, 4.901, 16.712], [4.838, 1.895, 15.996], [0.13, 7.164, 16.128], [0.654, 4.811, 17.093], [7.127, 8.189, 18.09], [3.143, 3.698, 16.4], [0.775, 7.589, 14.914], [10.22, 8.428, 14.192], [2.127, 7.234, 12.303], [8.851, 8.489, 16.44], [8.26, -0.063, 18.159], [2.53, 2.717, 17.14]]}, "run_times": ["melt and quench of 2 cells with the learned potential PET-MAD, 64 runs (164 atoms): 2,567 to 9,556 s each on 4 vCPUs (AMD EPYC, Intel Xeon).", "r²SCAN relaxation in VASP, 128 runs (164 atoms): 756 to 5,720 s each on 16 vCPUs (AMD EPYC, Intel Xeon).", "HSE06 single point in VASP, 4 runs (164 atoms): 1,456 to 2,248 s each on 16 vCPUs (AMD EPYC, Intel Xeon)."]}